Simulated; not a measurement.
{"formula": "LiCd2MoF8", "space_group": "Cmmm", "property": "electric field gradients and quadrupole couplings", "method": {"name": "r²SCAN+U (U = 2.7 eV on Mo)", "program": "dft", "known_error": "In our tests on 74 crystals, none a known magnet or with a U, 83 quadrupole couplings lay typically 10% from the measured ones, but small ones can be far off, and in four salts with nearly degenerate d orbitals Fe's Mössbauer splittings were mostly 1.6 to 3 times too large."}, "notes": ["The gradients are for atoms at rest. Vzz is the tensor's principal value of largest size. A coupling is the size of eQVzz/h, for the isotope's tabulated quadrupole moment Q (Stone, IAEA, INDC(NDS)-0833, 2021). A site's number counts its element's sites in the structure's order.", "The gradients are those of the magnetic state, whose order, uneven filling of the orbitals or slight distortion can give a site a gradient or an asymmetry that the structure's symmetry forbids. Where it makes a site's atoms differ, the largest is given. An NQR line leaves out the hyperfine field of that order, which would split it.", "The remaining notes are on the crystal's structure and ground state.", "The gap in r²SCAN+U may be too narrow, but a U on Mo or W can also open a gap in a crystal that is really a metal.", "r²SCAN+U can choose the wrong magnetic order, or give one to a crystal that really has none."], "caution": "Some of these results are doubtful; see the notes after them.", "structure": {"cell": {"a": 6.866, "b": 7.056, "c": 6.831}, "sites": [["Li", "2a", 0, 0, 0], ["Cd", "4l", 0, 0.5, 0.2356], ["Mo", "2d", 0, 0, 0.5], ["F", "4g", 0.283, 0, 0], ["F", "4h", 0.3011, 0, 0.5], ["F", "8n", 0, 0.1859, 0.2661]], "relaxed_in": "r²SCAN+U (U = 2.7 eV on Mo)", "starting_structure": "a calculated one from the Alexandria database"}, "values": {"sites": {"Li": {"Vzz_1e21_V_per_m2": -0.195, "asymmetry": 0.47, "Vzz_axis": "along a (towards a neighbouring F)", "isotope": "7Li", "quadrupole_coupling_size_MHz": 0.189, "highest_NQR_line_MHz": 0.098}, "Cd": {"Vzz_1e21_V_per_m2": 2.53, "asymmetry": 1.0}, "Mo": {"Vzz_1e21_V_per_m2": -2.78, "asymmetry": 0.58, "isotope": "95Mo", "quadrupole_coupling_size_MHz": 1.48, "highest_NQR_line_MHz": 0.419}, "F1": {"Vzz_1e21_V_per_m2": -6.59, "asymmetry": 0.05}, "F2": {"Vzz_1e21_V_per_m2": -7.41, "asymmetry": 0.85}, "F3": {"Vzz_1e21_V_per_m2": 8.63, "asymmetry": 0.54}}}, "ground_state": {"method": "r²SCAN+U", "program": "dft", "energy_above_hull_meV_per_atom": 38, "magnetic_order": "ferromagnetic", "kind_of_order_is_decided_in_this_method": false}, "notes_on_the_results": {"notes": ["Where the asymmetry is near 1, Vzz's sign and axis say little.", "The remaining notes are on the crystal's structure and ground state.", "The crystal's relaxation began in space group P-1 with 12 atoms in the primitive cell, and ended within 0.03 Å of the higher symmetry of space group Cmmm.", "The magnetic order is undecided, since the lowest states are too close to rank with confidence.", "The gap depends on the order: in r²SCAN+U and on the same k-points, another state, with opposed spins and no net moment, has a gap that is 0.08 eV wider."]}, "run_times": {"this_property": ["r²SCAN+U single point with electric field gradients (12 atoms, 240 k-points, spin-polarised): 24 s on 16 vCPUs (Intel Xeon)."]}}